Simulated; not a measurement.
{"formula": "ZrFe5Si3", "space_group": "P4/mmm", "property": "magnetic ground state among collinear orders", "method": {"name": "r²SCAN", "program": "dft", "known_error": "On metals of V to Ni other than oxides and halides in our tests, it told rightly whether a magnet has a net moment or is an antiferromagnet in 82 of 96, made strong magnets' net moments 14% too large on average, and gave moments to 13 of 22 that have no magnetic order. Its competing phases and elements may have used any of our builds. Put on one zero, their energies agreed within 0.13 meV per atom in nine of ten, but about one magnetic run in fifty ended in another state."}, "notes": ["The moments are spins alone, and a site's is that within a sphere whose radius is about 0.4 of its atom's shortest bond.", "A label such as Fe1 counts that element's sites, in the structure's order.", "r²SCAN puts the magnetic metals Cr, Fe and Co too low in energy beside many of their compounds, so one that has been made can seem unstable, most of all where that element is among its competing phases.", "Plain r²SCAN's moments in the antiferromagnetic metals that we tested were about right where the measured ones are large, but 1 to 2 μB too high where those are about 2 μB or less. Plain r²SCAN also gives moments, small or large, to many metals that have no magnetic order."], "caution": "Some of these results are doubtful; see the notes after them.", "values": {"magnetic_order": "antiferromagnetic", "kind_of_order_is_decided_in_this_method": true, "net_moment_μB_per_formula_unit": 0.0, "site_moments_μB": {"Fe1": [2.57, -2.57], "Fe2": [2.5, -2.5], "Si1": [0.12, -0.12]}, "list_of_orders": [{"order": "the ground state's order (spins opposed in none of the Fe1–Fe2 pairs at 2.53 Å, none of the Fe2–Fe2 pairs at 2.59 Å and all at 5.29 Å)", "energy_meV_per_magnetic_atom": -5.7}, {"order": "parallel spins", "energy_meV_per_magnetic_atom": 0}, {"order": "spins opposed in half of the Fe1–Fe2 pairs at 2.53 Å, none of the Fe2–Fe2 pairs at 2.59 Å and all at 5.29 Å", "energy_meV_per_magnetic_atom": 77}, {"order": "spins opposed in all of the Fe1–Fe2 pairs at 2.53 Å, none of the Fe2–Fe2 pairs at 2.59 Å and all at 5.29 Å", "energy_meV_per_magnetic_atom": 170}]}, "structure": {"cell": {"a": 3.662, "c": 8.728}, "sites": [["Zr", "1a", 0, 0, 0], ["Fe", "1d", 0.5, 0.5, 0.5], ["Fe", "4i", 0, 0.5, 0.3021], ["Si", "1b", 0, 0, 0.5], ["Si", "2h", 0.5, 0.5, 0.1337]], "relaxed_in": "r²SCAN", "starting_structure": "a calculated one, made by putting other elements into a structure from the Materials Project or the Crystallography Open Database and relaxing it with the learned potential PET-OMat"}, "ground_state": {"method": "r²SCAN", "program": "dft", "energy_above_hull_meV_per_atom": 13}, "notes_on_the_results": {"notes": ["By their coarse meshes of k-points, the list's energies can be several meV off.", "The crystal's relaxation moved far from the starting structure.", "Spins are parallel out to 5.18 Å, and opposed in all of the Fe2–Fe2 pairs at 5.27 Å and in none of the Fe1–Fe2 pairs at 5.76 Å. The spins form (001) layers 1.7 to 5.3 Å apart, three up and three down.", "This is the lowest state found from 20 collinear starts. The list's distances and energies, per Fe, are from rougher runs with fewer k-points, on the structure relaxed from parallel spins. With the two compared states relaxed and with the full k-points, this state lies 6.4 meV per Fe below parallel spins. The list leaves out further states, from +127 up."]}}